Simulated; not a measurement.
{"series": "A molecule breaks one of a surface atom's bonds (the etchant: HF; the proton's relay: a group of the surface; the surface: amorphous Si₂N₂O with 1.7 NH₂, 3.4 OH and 3.4 NH per nm²; the site: 2; the atom's end groups: F; the atom's bonds to the solid: 3; the kind of bond: one to the solid)", "what_changes": "the bond", "about": "These values are gathered from the members' own records, and the series may have further members that aren't given here. A pair of members is compared in the methods that have both. The methods disagree on it if two put it in opposite orders, each by more than any stated margin, and it's otherwise too close to tell if one is within that margin. Signs are counted likewise. A percentage is null where the mean size is within the margin. Agreement between methods doesn't show that they're right.", "quantities": [{"quantity": "the adsorption energy, in eV", "methods_and_checks": ["Plane-wave PAW DFT on slabs in VASP 6.6.1, with no zero-point terms. A learned potential proposed the structures, r²SCAN+rVV10 converged them, and any other method is a single point on those. Where 17 saddles from the same search were set against experiments, mostly for small molecules on silicon and metals, r²SCAN+rVV10's energy from the gas was off by 0.38 eV on average (70% of their mean size), and too low in 16. Against seven measured activation energies of eliminations from silanes, halodisilanes and germanes in the gas, r²SCAN+rVV10 with zero-point terms was off by 0.18 eV on average (8%), and missed our mark on the changes between like reactions (0.28 eV off, or about 100% of their mean size). On those molecules ωB97M-V (7%) and CCSD(T) (5%) met our marks. The highest step of one atom's removal didn't predict the measured activation energies of eight whole etches of Si and SiO₂, and missed our mark. Three of those, all by halogens or their atoms, had a stage for which no path to a stable product was found, and the other five were off by 0.8 eV on average (about 80%). These checks, and any counts of repeated searches, are from calculations in our DFT code, another code. The quickest 26 of 28 steps that were searched afresh in both codes had the same sort of outcome, though in one a search found only a part of the path. Their r²SCAN+rVV10 barriers and other energies differed by a mean 0.018 eV (under 2%), and by at most 0.05 eV but for two reaction energies (0.13 and 0.28 eV), whose searches probably found different products. The other 2 weren't compared. RPBE has no dispersion term, so can put a state that dispersion binds, as it does a large adsorbed molecule, far too high. The methods' agreement is therefore also counted without it."], "members": [{"member": "to *N (a back bond)", "note": "Its own record lists a doubt.", "r²SCAN+rVV10": -0.83, "HSE06-D3(BJ)": -0.76, "rev-vdW-DF2": -0.79, "RPBE": -0.48}, {"member": "to *O (a back bond)", "note": "Its own record lists a doubt.", "r²SCAN+rVV10": -0.83, "HSE06-D3(BJ)": -0.76, "rev-vdW-DF2": -0.79, "RPBE": -0.48}], "agreement": {"margin": 0.03, "all methods but RPBE": {"on_each_member's_sign": {"agree": 2, "disagree": 0}, "on_each_pair's_order": {"agree": 0, "disagree": 0, "too_close_to_tell": 1}}, "all methods": {"on_each_member's_sign": {"agree": 2, "disagree": 0}, "on_each_pair's_order": {"agree": 0, "disagree": 0, "too_close_to_tell": 1}}, "HSE06-D3(BJ) against r²SCAN+rVV10": {"on_each_member's_sign": {"agree": 2, "disagree": 0}, "on_each_pair's_order": {"agree": 0, "disagree": 0, "too_close_to_tell": 1}, "mean_difference": 0.07, "mean_absolute_difference_as_percent_of_the_mean_size": 8.4, "mean_absolute_difference_in_changes_between_members_as_percent_of_their_mean_size": null}, "rev-vdW-DF2 against r²SCAN+rVV10": {"on_each_member's_sign": {"agree": 2, "disagree": 0}, "on_each_pair's_order": {"agree": 0, "disagree": 0, "too_close_to_tell": 1}, "mean_difference": 0.04, "mean_absolute_difference_as_percent_of_the_mean_size": 4.8, "mean_absolute_difference_in_changes_between_members_as_percent_of_their_mean_size": null}, "RPBE against r²SCAN+rVV10": {"on_each_member's_sign": {"agree": 2, "disagree": 0}, "on_each_pair's_order": {"agree": 0, "disagree": 0, "too_close_to_tell": 1}, "mean_difference": 0.35, "mean_absolute_difference_as_percent_of_the_mean_size": 42.2, "mean_absolute_difference_in_changes_between_members_as_percent_of_their_mean_size": null}}}]}